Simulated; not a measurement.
{"formula": "Sr2HoNbO6", "space_group": "P2_1/c", "property": "elastic stiffness", "method": {"name": "r²SCAN, from the stresses under strains of about 1% with the atoms relaxed, at 0 K", "program": "our DFT code", "known_error": "In our tests of r²SCAN on semiconductors and insulators without moments, the bulk modulus was typically 6% from the measured one (167 crystals), and the shear modulus 4%, mostly too high (57)."}, "notes": ["The constants are the independent ones, in Voigt's notation, with x along a and y in the plane of a and b.", "The first three moduli are a polycrystal's, as Hill's means of Reuss's and Voigt's bounds, and they give the sound speeds and the Debye temperature. The hydrostatic bulk modulus is a single crystal's, in the limit of zero pressure. The minimum conductivity is Cahill's estimate of what vibrations alone would carry in the same solid fully disordered, at high temperature, and isn't the crystal's.", "An elastically stable crystal can still have unstable vibrations.", "With 4f held in the core, any softening from those electrons' order or their response to a strain is left out. In our tests on 19 such crystals of trivalent lanthanides, eight of them elements, the bulk modulus was typically 4% from the measured one.", "The remaining notes are on the crystal's structure and ground state.", "Ho is calculated as trivalent, with its 4f electrons held in the core, so their moment and levels are left out. Its PAW file is pslibrary's, regenerated with an added f projector that was set by agreement with VASP.", "The gap in r²SCAN is usually too narrow, but the 4f levels that are left out, above all Pr's and Tb's, can really lie inside a wide gap, and make the real one narrower still."], "values": {"bulk_modulus_GPa": 151, "shear_modulus_GPa": 80.3, "young_modulus_GPa": 205, "poisson_ratio": 0.27, "elastically_stable": true, "elastic_constants_GPa": {"C11": 246, "C12": 117, "C13": 94.0, "C22": 250, "C23": 84.4, "C33": 273, "C44": 83.1, "C55": 75.2, "C66": 89.6, "C15": -1.1, "C25": 6.1, "C35": -7.4, "C46": 6.1}, "density_g_per_cm3": 6.28, "hydrostatic_bulk_modulus_GPa": 151, "bulk_modulus_bounds_GPa": [151, 151], "shear_modulus_bounds_GPa": [79.4, 81.2], "universal_anisotropy_index": 0.11, "bulk_over_shear_modulus": 1.88, "young_moduli_along_x_y_z_GPa": [179, 187, 228], "linear_compressibilities_along_x_y_z_per_TPa": [2.14, 2.24, 2.23], "longitudinal_sound_speed_km_per_s": 6.41, "transverse_sound_speed_km_per_s": 3.58, "mean_sound_speed_km_per_s": 3.98, "debye_temperature_K": 492, "minimum_lattice_thermal_conductivity_W_per_m_K": 1.3}, "structure": {"cell": {"a": 5.797, "b": 5.87, "c": 10.049, "beta": 125.04}, "sites": [["Sr", "4e", 0.2579, 0.0362, 0.7497], ["Ho", "2a", 0, 0, 0], ["Nb", "2d", 0.5, 0, 0.5], ["O", "4e", 0.1848, 0.0229, 0.2646], ["O", "4e", 0.2668, 0.6984, 0.0406], ["O", "4e", 0.3479, 0.2253, 0.0439]], "relaxed_in": "r²SCAN", "starting_structure": "a calculated one from the Open Quantum Materials Database"}, "ground_state": {"method": "r²SCAN", "program": "our DFT code", "energy_above_hull_meV_per_atom": 0, "magnetic_order_without_4f_moments": "none"}, "run_times": {"this_property": ["Our DFT code, r²SCAN relaxation in a fixed cell for the elastic constants, 9 runs (20 atoms, 72 k-points): from 11 s (1 step) to 33 s (5 steps) on 16 vCPUs (AMD EPYC), summing to 3.6 min."]}}